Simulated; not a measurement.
{"formula": "Cu2MgO4", "space_group": "I4_1/a", "property": "point defect", "of": {"defect": "Sc on Mg's site"}, "method": {"name": "r²SCAN supercell at one k-point, searched from several starting structures in PBEsol, relaxed in VASP, given its energies by single points in our DFT code, corrected for its size, and set against HSE06's band edges", "program": "VASP 6.6.1 for the supercells' structures, with our DFT code for their energies, our DFT code for the band edges and the permittivity, and pydefect 0.10.1 for the correction", "known_error": "Twenty donors' levels were 0.15 eV from measured ones on average, but the seven deeper than 0.1 eV were 0.4 off and the worst 1.4; formation energies were 0.5 eV off for Schottky and Frenkel pairs, nearly all in halides, and a like calculation of neutral oxygen vacancies was 0.8 eV off. All those tests but the oxygen vacancies' had VASP's energies for the supercells, and not our DFT code's. The cells weren't relaxed again in our DFT code, which would usually change the energies only slightly."}, "notes": ["Charges from +1 to −1 were calculated, in a supercell of 84 atoms whose images lie 9.7 Å apart. There, at one mean-value k-point, away from Γ, VASP relaxed ten defect structures with PBEsol, and then, with r²SCAN, the best at each charge that the defect held. A relaxation stops, often at its first step in the second functional, once it is predicted to gain under 4 meV more in the first or 8 meV in the second, and that gain is counted. One that runs out of steps may have up to 50 meV left. The size correction (after Kumagai and Oba) uses a static permittivity of 11 to 24 by axis.", "Only the nearest neighbours are listed, so longer bonds may be left out.", "The remaining notes are on the crystal's structure and ground state.", "In our tests on oxides and fluorides of Cu or Ag that is beyond divalent, the gap in r²SCAN was typically 45 to 65% narrower than HSE06's, which may itself be too wide."], "caution": "Some of these results are doubtful; see the notes after them.", "structure": {"origin_choice": 2, "cell": {"a": 5.368, "c": 9.313}, "sites": [["Cu", "8c", 0, 0, 0], ["Mg", "4b", 0, 0.25, 0.625], ["O", "16f", 0.1569, 0.0468, 0.8272]], "relaxed_in": "r²SCAN", "starting_structure": "a calculated one from the Materials Project"}, "values": {"host_band_gap_eV": 2.12, "stable_charges": [1, 0], "further_charges_may_be_stable": true, "transition_levels": [{"charges": "+1/0", "above_valence_band_eV": 2.0, "below_conduction_band_eV": 0.12, "kind": "shallow donor"}], "formation_energy_with_fermi_level_at_valence_band_top_eV": {"+1": -1.94, "0": 0.06}, "formation_energy_with_fermi_level_in_mid_gap_eV": -0.88, "growth_for_these_energies": {"chemical_potentials_from_elements_at_0_K_eV": {"Sc": -9.64, "Mg": -5.95}, "in_equilibrium_with": ["the phases into which the crystal would decompose, in its place", "solid MgO from the Materials Project", "solid Sc₂O₃ from the Materials Project"]}}, "ground_state": {"method": "r²SCAN", "program": "our DFT code", "energy_above_hull_meV_per_atom": 12, "magnetic_order": "none"}, "notes_on_the_results": {"notes": ["Aligned by the mean electrostatic potential, HSE06's valence-band top lies 0.93 eV below r²SCAN's, and its conduction-band bottom 0.33 eV above r²SCAN's, whose gap is 0.86 eV with the supercell's settings. Unless it is said below, a deep level stays put while those edges move, so its depth changes by that edge's shift.", "The formation energies and levels are from single points in our DFT code with r²SCAN, at the same k-point, on the structures that VASP relaxed: the perfect cell's and the defect's at a charge of +1. The elements' energies are our DFT code's too, as the chemical potentials are. The structures, the spins, the orbitals that decide which states count and the band masses are VASP's. So are r²SCAN's own gap and band edges above.", "The level (+1/0) is shallow: no deeper state of its electron was found by a search that began in PBEsol, and a hydrogen-like model with a calculated band mass of 1.9 free-electron masses binds it by roughly 0.12 eV.", "At a charge of +1, it has 8 O at 2.19 to 2.29 Å, where Mg had 8 O at 2.19 to 2.33 Å.", "By these energies the crystal can't form from O₂ at 1000 K and 1 bar (−1.10 eV for O), so, of the growths that its competing phases allow, the one that needs the least of that gas is taken, whether or not it is the best. These energies put the crystal 10 meV per atom above its competing phases of other formulas, which is within the functional's error, so it is taken as level with them, which narrows the chemical potentials' range or fixes them.", "Where Sc has a partly filled d or f shell, its levels are less sure, since r²SCAN misplaces such a shell. At a charge of −1 the extra electrons spread widely from each of the search's usual starting structures that settled in PBEsol, whose conduction band lies too low. So four distorted starting structures were relaxed again at a k-point where that band lies 0.20 eV higher. None gave a settled structure with those electrons localised in the gap. A DX centre isn't ruled out.", "With the Fermi level less than 1.94 eV above the valence-band top its energy is below zero, so it would form until it had pushed the Fermi level back.", "The remaining notes are on the crystal's structure and ground state.", "The crystal's relaxation moved far from the starting structure."]}, "run_times": {"this_property": ["Our DFT code, r²SCAN single point, 3 runs: from 6 s (14 atoms, 75 k-points) to 33 s (84 atoms, 1 k-point, charged cell) on 4 vCPUs, summing to 59 s.", "Our DFT code, HSE06 single point with band energies (14 atoms, 5×5×5 k-mesh, bands at 1 k-point): 52 s on 16 vCPUs (AMD EPYC).", "Our DFT code, r²SCAN single point with band energies (14 atoms, 128 k-points, bands at 4 k-points): 9 s on 4 vCPUs (AMD EPYC).", "Our DFT code, r²SCAN DFPT Γ-point phonons, permittivity and Born charges with their ground state (14 atoms, 6×6×6 k-mesh, further k-points of its own for the field's response): 41 s on 16 vCPUs (AMD EPYC).", "pydefect, finite-size charge corrections, 9 runs: 2 to 3 s each on 4 vCPUs (AMD EPYC), summing to 25 s.", "Its runs, timed or not, include those on the perfect crystal, and any on an element, but not those behind its hull of competing phases."]}}